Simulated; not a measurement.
{"material": "amorphous SiO₂/largely crystalline HfO₂ with an oxide layer of 75% Mo and 25% Tc", "family": "dipole layers between amorphous silica and largely crystalline hafnia", "design": {"dopant": "Tc", "codopant": "Mo", "share": 75}, "added_cations_1e14_per_cm2": {"Mo": 5.44, "Tc": 1.81}, "method": "Learned potentials made this structure. NEP89 quenched the two films, and PET-MAD relaxed them, and then, with every mass set to 25 u, melted the middle of the stack at 5000 K, held it at 3200 K for 4.5 ps, cooled it to 1400 K in 9 ps and then to 100 K, and relaxed it. r²SCAN at 500 eV (PAW, Γ point, dipole correction) then relaxed it for up to 12 steps, towards 0.12 eV/Å. Atoms tagged 0 stayed where the potentials put them, and those tagged 2 moved as one body. The undoped stacks' and crystalline oxides' values were calculated beforehand in the DFT code, with the same PAW files. A threshold shift is the vacuum step of a blank, which is the same stack with a layer of HfO₂, less this stack's. In trials with Tc alone, no chain of bonds joined the silica to the hafnia in 8 of 11 cells. The shift of such a cell is that of two separate faces with the oxide between them, and not of a bonded gate stack.", "check_against_measurements": "This method missed its check: for six elements, differences between mean shifts were 0.32 V off, where 0.25 was allowed and predicting no change gives 0.44. That supports a large change's direction, and not its size. The other quantities are unchecked. No measured shift was compared for Mo. No measured shift was compared for Tc.", "limits": "There is no silicon channel, gate metal or fixed charge, and the layer was put at the interface by hand. The potentials have no explicit long-range electrostatics. PET-MAD's energies favour large dipoles more than r²SCAN's do, so it probably exaggerates differences between layers. The slab's free faces can set its gap. The melt's height is fixed by an assumed volume for each oxide, which the added thickness mostly repeats.", "note": "This is one small glass. Its step scatters from glass to glass by 0.6 to 1.2 V, depending on the layer, so only the mean of many is a prediction. A state's shares are as the DFT code divides it among the atoms, and another division would give other shares.", "zero_of_the_shifts": "The blank only adds HfO₂ to HfO₂, which should shift nothing, yet its vacuum step lies 0.26 ± 0.05 V from that of the stack with no layer, for an unknown cause. So the zero of these shifts is unsure by about that much, and those from the blank were mostly more negative than the measured ones.", "r2SCAN": {"vacuum_step_hafnia_less_silica_eV": -0.556, "slab_gap_eV": 0.503, "highest_filled_state_shares": {"O": 0.96, "Si": 0.0, "Hf": 0.04, "Tc": 0.0, "Mo": 0.0}, "lowest_empty_state_shares": {"O": 0.46, "Si": 0.01, "Hf": 0.0, "Tc": 0.31, "Mo": 0.22}, "threshold_shift_V": -0.419, "largest_force_left_eV_per_angstrom": 0.72, "dopants": {"Mo": {"effective_coordination_number": 3.9, "oxygen_bond_angstrom": 1.784, "share_of_its_oxygens_on_Si": 0.12, "share_of_its_oxygens_on_Hf": 0.62}, "Tc": {"effective_coordination_number": 3.83, "oxygen_bond_angstrom": 1.71, "share_of_its_oxygens_on_Si": 0.0, "share_of_its_oxygens_on_Hf": 0.25}}, "Si_O_Si_bridges": 44, "oxygens_on_one_Si": 8, "O_O_bonds": 0}, "structure_from_the_learned_potentials": {"cell_angstrom": [10.5, 10.5, 31.0], "elements": "O O O O O O Si O Si Si Si O O O O O Si Si Si O O O O O O Si Si Si O O O Si O O O O Si O O O O Si O O O O Si Si O O Si Si O O Si O O O O O Si Si Si Si O O O Si O O O Si O O Hf O O Hf O Hf O O O Hf O Hf O O O O Hf O Hf Hf Hf Hf O O O O O O Hf O O O Hf O Hf O O O O Hf O O Hf Hf O O O Hf O O Hf O Hf O O O Hf Hf O O O Hf Hf O O O O Hf O O O Tc O O Mo O O O O O Mo O Mo O O O Mo O O Mo O O O O O Tc O O O O O O Mo", "tags": "101110011011010001010010011000100001011110010000100011110011111001010101211122122221221112212111211211222111121122221212211221122111221221112221111111111111111111111111111111111", "positions_angstrom": [[7.945, 2.38, 10.008], [5.072, 6.774, 6.35], [5.703, 6.075, 9.842], [7.691, 4.48, 11.341], [1.355, 8.365, 11.687], [7.881, 7.636, 6.013], [1.552, 8.604, 6.356], [6.816, 8.39, 10.82], [4.144, 5.714, 9.645], [4.148, 9.952, 6.188], [7.773, 9.7, 11.062], [3.404, 7.018, 10.319], [2.979, 3.093, 6.258], [3.104, 2.304, 12.021], [3.766, 5.393, 8.08], [9.77, 1.144, 8.445], [4.413, 2.364, 6.489], [4.002, 9.36, 13.973], [8.202, 1.289, 8.849], [3.667, 4.402, 10.446], [1.189, 4.68, 7.839], [5.832, 3.13, 6.181], [1.233, 0.448, 11.762], [2.469, 7.542, 7.22], [9.342, 5.638, 5.292], [1.946, 7.03, 11.003], [2.844, 0.74, 11.655], [9.357, 4.074, 5.739], [6.7, 7.83, 8.205], [0.802, 9.751, 7.219], [0.983, 6.589, 9.808], [0.252, 5.694, 8.7], [4.373, 0.968, 5.641], [9.897, 6.681, 7.7], [2.63, 5.498, 5.757], [8.263, 6.589, 9.89], [3.447, 0.871, 8.642], [7.405, 2.434, 12.845], [0.612, 9.686, 9.636], [5.588, 2.782, 10.996], [9.757, 5.929, 11.937], [7.42, 2.819, 6.461], [1.883, 1.278, 8.459], [4.464, 4.154, 13.01], [0.444, 3.66, 5.651], [4.423, 2.023, 8.077], [1.805, 4.212, 6.382], [0.62, 0.262, 8.458], [1.091, 6.914, 14.403], [3.784, 10.035, 7.781], [9.432, 7.019, 6.16], [6.34, 7.835, 6.627], [3.577, 10.273, 12.704], [9.861, 4.668, 9.619], [6.813, 7.247, 9.692], [2.042, 6.035, 12.353], [8.34, 2.939, 5.053], [7.462, 1.465, 7.394], [3.651, 7.786, 13.658], [3.566, 0.509, 10.216], [4.246, 3.437, 11.616], [8.847, 5.335, 10.674], [2.652, 6.563, 13.869], [3.541, 6.37, 6.805], [8.438, 3.956, 7.137], [7.779, 10.392, 9.573], [2.795, 9.296, 5.483], [7.173, 2.93, 11.352], [5.598, 9.187, 6.063], [9.36, 9.415, 11.512], [0.24, 7.899, 5.616], [0.43, 9.625, 11.219], [7.68, 3.083, 23.929], [2.083, 1.94, 14.928], [3.515, 3.389, 14.645], [2.788, 8.205, 18.411], [7.68, 10.084, 23.93], [3.842, 1.33, 24.426], [0.105, 7.755, 18.32], [1.176, 6.578, 25.521], [7.724, 1.332, 25.886], [10.208, 6.58, 24.128], [10.208, 3.08, 24.13], [2.563, 3.075, 21.838], [2.471, 4.829, 25.898], [1.177, 3.078, 25.522], [0.749, 6.73, 20.475], [4.548, 6.759, 16.478], [8.858, 1.696, 22.324], [7.724, 4.831, 25.884], [6.431, 3.078, 25.516], [3.34, 8.408, 22.134], [9.094, 4.83, 24.414], [3.817, 6.545, 21.477], [3.141, 4.09, 18.416], [7.482, 6.372, 21.868], [0.03, 1.329, 25.942], [8.334, 9.185, 19.213], [3.724, 1.238, 22.237], [5.284, 1.328, 25.947], [5.484, 9.71, 14.376], [8.887, 8.074, 22.168], [1.177, 10.078, 25.522], [0.03, 4.83, 25.944], [2.43, 6.582, 23.94], [3.688, 4.784, 22.352], [6.582, 0.934, 13.958], [9.066, 4.896, 22.318], [4.758, 1.323, 20.072], [10.206, 10.079, 24.131], [6.264, 4.634, 15.927], [1.333, 1.487, 21.296], [4.955, 10.079, 24.134], [6.431, 6.578, 25.515], [2.471, 1.332, 25.899], [5.284, 8.328, 25.947], [9.807, 8.194, 20.404], [9.094, 1.329, 24.414], [5.317, 1.648, 18.241], [2.429, 3.084, 23.939], [7.681, 6.583, 23.929], [6.016, 2.548, 16.62], [7.293, 1.319, 15.727], [2.472, 8.331, 25.896], [3.843, 8.329, 24.425], [0.737, 9.606, 20.61], [2.364, 10.181, 21.79], [5.284, 4.829, 25.947], [7.723, 8.33, 25.884], [8.545, 3.405, 20.28], [1.188, 0.943, 19.303], [10.013, 4.95, 20.533], [0.03, 8.328, 25.944], [4.955, 3.079, 24.134], [0.191, 10.321, 14.764], [6.431, 10.078, 25.516], [9.094, 8.329, 24.414], [5.078, 2.103, 14.735], [1.159, 4.153, 21.126], [5.692, 6.952, 21.293], [4.955, 6.578, 24.133], [3.842, 4.828, 24.426], [2.429, 10.085, 23.94], [7.414, 7.012, 16.486], [6.578, 6.774, 13.744], [7.865, 7.054, 14.763], [5.23, 4.839, 18.426], [6.645, 4.466, 21.972], [1.554, 0.352, 15.593], [3.106, 0.164, 19.902], [3.054, 5.34, 14.767], [0.675, 4.027, 13.695], [9.101, 5.706, 14.585], [9.761, 1.436, 18.846], [0.109, 5.59, 13.521], [1.304, 0.165, 17.339], [5.82, 5.881, 17.125], [8.583, 6.459, 20.174], [10.091, 2.696, 16.34], [10.101, 4.497, 18.514], [9.426, 2.945, 17.877], [5.713, 9.799, 19.897], [3.793, 3.082, 20.169], [7.662, 2.922, 21.758], [2.936, 9.71, 15.195], [6.392, 1.803, 21.197], [6.417, 9.656, 17.23], [1.794, 2.643, 18.535], [3.096, 5.878, 19.749], [6.672, 8.982, 18.728], [8.594, 8.511, 14.405], [6.239, 7.306, 18.653], [3.923, 3.459, 16.635], [1.954, 5.569, 17.536], [7.127, 10.461, 12.271], [7.677, 3.208, 17.673], [1.669, 6.965, 18.656]]}, "structure_after_r2SCAN": {"cell_angstrom": [10.5, 10.5, 31.0], "elements": "O O O O O O Si O Si Si Si O O O O O Si Si Si O O O O O O Si Si Si O O O Si O O O O Si O O O O Si O O O O Si Si O O Si Si O O Si O O O O O Si Si Si Si O O O Si O O O Si O O Hf O O Hf O Hf O O O Hf O Hf O O O O Hf O Hf Hf Hf Hf O O O O O O Hf O O O Hf O Hf O O O O Hf O O Hf Hf O O O Hf O O Hf O Hf O O O Hf Hf O O O Hf Hf O O O O Hf O O O Tc O O Mo O O O O O Mo O Mo O O O Mo O O Mo O O O O O Tc O O O O O O Mo", "tags": "101110011011010001010010011000100001011110010000100011110011111001010101211122122221221112212111211211222111121122221212211221122111221221112221111111111111111111111111111111111", "positions_angstrom": [[7.903, 2.426, 9.959], [5.072, 6.774, 6.35], [5.7, 6.099, 9.848], [7.728, 4.501, 11.374], [1.342, 8.391, 11.677], [7.881, 7.636, 6.013], [1.552, 8.604, 6.356], [6.842, 8.391, 10.833], [4.134, 5.775, 9.642], [4.148, 9.952, 6.188], [7.779, 9.711, 11.108], [3.406, 7.114, 10.268], [2.979, 3.093, 6.258], [3.038, 2.368, 11.833], [3.766, 5.393, 8.08], [9.77, 1.144, 8.445], [4.413, 2.364, 6.489], [3.888, 9.614, 14.097], [8.202, 1.289, 8.849], [3.619, 4.536, 10.515], [1.189, 4.68, 7.839], [5.832, 3.13, 6.181], [1.243, 0.472, 11.743], [2.469, 7.542, 7.22], [9.342, 5.638, 5.292], [1.97, 7.072, 11.001], [2.848, 0.789, 11.617], [9.357, 4.074, 5.739], [6.7, 7.83, 8.205], [0.802, 9.751, 7.219], [0.998, 6.554, 9.833], [0.252, 5.694, 8.7], [4.373, 0.968, 5.641], [9.897, 6.681, 7.7], [2.63, 5.498, 5.757], [8.26, 6.587, 9.867], [3.447, 0.871, 8.642], [7.36, 2.423, 12.78], [0.609, 9.685, 9.628], [5.552, 2.919, 10.958], [9.786, 5.972, 11.89], [7.42, 2.819, 6.461], [1.883, 1.278, 8.459], [4.431, 4.112, 13.072], [0.444, 3.66, 5.651], [4.423, 2.023, 8.077], [1.805, 4.212, 6.382], [0.62, 0.262, 8.458], [0.984, 6.884, 14.42], [3.784, 10.035, 7.781], [9.432, 7.019, 6.16], [6.34, 7.835, 6.627], [3.627, 10.422, 12.716], [9.858, 4.657, 9.602], [6.813, 7.263, 9.695], [2.106, 6.151, 12.398], [8.34, 2.939, 5.053], [7.462, 1.465, 7.394], [3.463, 8.037, 13.859], [3.572, 0.456, 10.197], [4.191, 3.499, 11.629], [8.851, 5.338, 10.641], [2.617, 6.692, 13.93], [3.541, 6.37, 6.805], [8.438, 3.956, 7.137], [7.769, 10.427, 9.627], [2.795, 9.296, 5.483], [7.135, 2.972, 11.308], [5.598, 9.187, 6.063], [9.375, 9.465, 11.515], [0.24, 7.899, 5.616], [0.438, 9.659, 11.212], [8.314, 3.17, 24.016], [2.296, 2.316, 15.087], [3.772, 3.615, 14.931], [3.356, 8.359, 18.377], [8.313, 10.171, 24.016], [4.475, 1.416, 24.513], [0.693, 7.882, 18.508], [1.81, 6.665, 25.608], [8.357, 1.418, 25.973], [10.842, 6.667, 24.214], [10.841, 3.167, 24.216], [3.149, 3.156, 21.915], [3.104, 4.916, 25.984], [1.81, 3.165, 25.608], [1.376, 6.809, 20.631], [4.851, 6.628, 16.826], [9.476, 1.787, 22.393], [8.357, 4.918, 25.971], [7.064, 3.165, 25.602], [4.015, 8.518, 22.246], [9.727, 4.916, 24.5], [4.506, 6.661, 21.633], [3.583, 4.19, 18.7], [8.145, 6.447, 21.964], [0.664, 1.416, 26.029], [8.951, 9.317, 19.395], [4.342, 1.348, 22.31], [5.918, 1.415, 26.034], [5.399, 9.875, 14.508], [9.497, 8.149, 22.268], [1.81, 10.165, 25.609], [0.663, 4.917, 26.03], [3.064, 6.669, 24.027], [4.27, 4.865, 22.426], [6.628, 0.974, 14.01], [9.799, 4.948, 22.365], [5.363, 1.389, 20.176], [10.84, 10.165, 24.217], [6.888, 4.785, 16.196], [1.94, 1.565, 21.403], [5.588, 10.166, 24.221], [7.064, 6.664, 25.602], [3.105, 1.419, 25.985], [5.917, 8.414, 26.034], [10.448, 8.266, 20.543], [9.727, 1.416, 24.501], [5.815, 1.662, 18.303], [3.062, 3.17, 24.025], [8.315, 6.67, 24.015], [6.431, 2.631, 16.7], [7.555, 1.36, 15.671], [3.105, 8.418, 25.982], [4.476, 8.415, 24.511], [1.396, 9.652, 20.744], [2.989, 10.26, 21.922], [5.917, 4.915, 26.033], [8.356, 8.417, 25.97], [9.141, 3.513, 20.332], [1.824, 0.936, 19.402], [10.662, 5.008, 20.558], [0.663, 8.414, 26.03], [5.588, 3.166, 24.221], [0.176, 10.728, 14.906], [7.064, 10.164, 25.603], [9.728, 8.416, 24.5], [5.32, 2.297, 14.912], [1.964, 4.201, 20.716], [6.383, 7.068, 21.362], [5.589, 6.665, 24.219], [4.475, 4.915, 24.512], [3.062, 10.172, 24.026], [7.399, 7.371, 16.143], [6.194, 6.4, 13.769], [7.615, 6.826, 14.528], [5.782, 4.849, 18.735], [7.308, 4.564, 22.095], [1.479, 0.802, 15.799], [3.72, 0.217, 20.007], [3.143, 5.54, 14.859], [0.677, 4.113, 13.608], [8.925, 5.491, 14.48], [10.327, 1.479, 19.172], [0.008, 5.631, 13.514], [1.463, 0.166, 17.478], [6.237, 5.926, 17.441], [9.25, 6.523, 20.248], [10.639, 2.351, 16.594], [10.592, 4.451, 18.514], [9.912, 2.853, 18.101], [6.288, 9.826, 19.98], [4.417, 3.133, 20.296], [8.292, 3.007, 21.846], [2.835, 10.164, 15.215], [7.018, 1.898, 21.263], [7.15, 9.826, 17.396], [2.44, 2.575, 18.547], [3.771, 6.147, 19.872], [7.33, 9.069, 18.854], [8.318, 8.086, 13.666], [7.004, 7.344, 18.644], [4.42, 3.736, 16.866], [2.392, 5.644, 17.79], [7.134, 10.405, 12.362], [8.188, 3.033, 17.776], [2.284, 7.125, 18.809]]}, "run_times": ["melt and quench of 2 cells with the learned potential PET-MAD, 64 runs (177 atoms): 2,484 to 8,202 s each on 4 vCPUs (AMD EPYC, Intel Xeon).", "r²SCAN relaxation, 128 runs (177 atoms): 149 to 1,150 s each on 16 vCPUs (AMD EPYC, Intel Xeon).", "HSE06 single point, 4 runs (177 atoms): 838 to 1,922 s each on 16 vCPUs (AMD EPYC, Intel Xeon)."]}